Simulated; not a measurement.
{"formula": "Na3Y2PuO6", "space_group": "C2/m", "property": "magnetic ground state among collinear orders", "method": {"name": "r²SCAN", "program": "dft", "known_error": "On compounds of Ce, Yb and the actinides in our tests, it told rightly whether a magnet has a net moment or is an antiferromagnet in 29 of 41, and gave moments to 30 of 43 that have no magnetic order."}, "notes": ["The moments are spins alone, and a site's is that within a sphere whose radius is about 0.4 of its atom's shortest bond.", "The values with spin–orbit coupling rest on a further run, with no atom moved and the spins started along c. All the others leave it out. A small change in an actinide's spin doesn't show that the coupling matters little.", "A partly filled 5f shell has several states in r²SCAN, and a calculation can end in one that is up to 0.1 eV per atom above the lowest, with another gap and another ranking of the magnetic orders.", "The moments on plutonium are the spins alone, without the orbital moment, which opposes the spin and is usually as large or larger. The real moments on plutonium, and their order, may be quite different, or they may vanish. With five 5f electrons plutonium's real moment is about 1 μB at most, and with six it is zero, so a larger spin here doesn't mean a larger real moment.", "r²SCAN puts the filled 5f levels of plutonium too high and the empty ones too low, so the real gap may be much wider than r²SCAN's, as it was by 1.5 to 2 eV in our tests of three dioxides.", "With spin–orbit coupling a gap in r²SCAN is usually too narrow, so it needn't be nearer the real one than the gap without."], "caution": "Some of these results are doubtful; see the notes after them.", "structure": {"cell": {"a": 5.99, "b": 10.319, "c": 5.869, "beta": 110.07}, "sites": [["Na", "2a", 0, 0, 0], ["Na", "4g", 0, 0.3302, 0], ["Y", "4h", 0, 0.1661, 0.5], ["Pu", "2d", 0, 0.5, 0.5], ["O", "4i", 0.2295, 0, 0.7163], ["O", "8j", 0.2432, 0.3293, 0.7141]], "relaxed_in": "r²SCAN", "starting_structure": "a calculated one from the Alexandria database"}, "values": {"magnetic_order": "antiferromagnetic", "kind_of_order_is_decided_in_this_method": true, "net_moment_μB_per_formula_unit": 0.0, "site_moments_μB": {"Pu": [4.35, -4.35]}, "with_spin_orbit": {"sizes_of_spin_moments_μB": {"Pu": 4.19}}, "without_it_on_the_same_k_points": {"sizes_of_spin_moments_μB": {"Pu": 4.35}}, "list_of_orders": [{"order": "the ground state's order (spins opposed in all of the Pu–Pu pairs at 5.87 Å, half at 5.97 Å and all at 5.99 Å)", "energy_meV_per_magnetic_atom": -2.0}, {"order": "spins opposed in none of the Pu–Pu pairs at 5.87 Å, half at 5.97 Å and all at 5.99 Å", "energy_meV_per_magnetic_atom": -2.0}, {"order": "spins opposed in all of the Pu–Pu pairs at 5.87 Å, all at 5.97 Å and none at 5.99 Å", "energy_meV_per_magnetic_atom": -0.8}, {"order": "spins opposed in none of the Pu–Pu pairs at 5.87 Å, all at 5.97 Å and none at 5.99 Å", "energy_meV_per_magnetic_atom": -0.8}, {"order": "parallel spins", "energy_meV_per_magnetic_atom": 0}]}, "ground_state": {"method": "r²SCAN", "program": "dft", "energy_above_hull_meV_per_atom": 17}, "notes_on_the_results": {"notes": ["By their coarse meshes of k-points, the list's energies can be several meV off.", "Spins are opposed in all of the Pu–Pu pairs at 5.87 Å and in half at 5.97 Å. The spins form alternating (1 1 −1) layers, 4.4 Å apart.", "This is the lowest state found from six collinear starts. The list's distances and energies, per Pu, are from rougher runs with fewer k-points, on the structure relaxed from parallel spins. With the full k-points, and relaxed only where that promised a gain, this state lies 2.0 meV per Pu below parallel spins. Relaxing this order promised next to no gain, so its structure is the one to which the parallel start relaxed. The list leaves out further states, from 0.0 up."]}}